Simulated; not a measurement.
{"material": "amorphous SiO₂/largely crystalline HfO₂ with an oxide layer of 50% Ce and 50% Cs, at 3.6×10¹⁴ cations/cm²", "family": "thinner and thicker dipole layers between amorphous silica and largely crystalline hafnia", "design": {"dopant": "Ce", "codopant": "Cs", "share": 50, "cations": 4}, "added_cations_1e14_per_cm2": {"Ce": 1.81, "Cs": 1.81}, "method": "Learned potentials made this structure. NEP89 quenched the two films, and PET-MAD relaxed them, and then, with every mass set to 25 u, melted the middle of the stack at 5000 K, held it at 3200 K for 4.5 ps, cooled it to 1400 K in 9 ps and then to 100 K, and relaxed it. r²SCAN at 500 eV (PAW, Γ point, dipole correction) then relaxed it for up to 12 steps, towards 0.12 eV/Å. Atoms tagged 0 stayed where the potentials put them, and those tagged 2 moved as one body. The undoped stacks' and crystalline oxides' values were calculated beforehand in the DFT code, with the same PAW files. A threshold shift is the vacuum step of a blank, which is the same stack with a layer of HfO₂, less this stack's. The blank's layer has as many cations as this one. What HSE06 adds to the blank is taken from a blank with eight. No cell was tested for whether bonds still join the silica to the hafnia.", "check_against_measurements": "At this dose the method failed its check. With La, Al and Y, mean shifts from the blank were 0.165 V off, where predicting no shift gives 0.166, though the three came out in the measured order. From the stack with no layer, which wasn't the check's zero, they were 0.05 V off. The measured values were interpolated or scaled from other doses, and the other elements and quantities are unchecked at this one. No measured shift was compared for Ce. No measured shift was compared for Cs.", "limits": "There is no silicon channel, gate metal or fixed charge, and the layer was put at the interface by hand. The potentials have no explicit long-range electrostatics. PET-MAD's energies favour large dipoles more than r²SCAN's do, so it probably exaggerates differences between layers. The slab's free faces can set its gap. The melt's height is fixed by an assumed volume for each oxide, which the added thickness mostly repeats.", "note": "This is one small glass. Its step scatters from glass to glass by 0.6 to 1.2 V, depending on the layer, so only the mean of many is a prediction. A state's shares are as the DFT code divides it among the atoms, and another division would give other shares.", "zero_of_the_shifts": "The blank only adds HfO₂ to HfO₂, which should shift nothing, yet its vacuum step lies 0.21 ± 0.05 V from that of the stack with no layer, for an unknown cause. So the zero of these shifts is unsure by about that much, and those from the blank were mostly more negative than the measured ones.", "threshold_shift_of_all_cells_V": {"mean": -0.886, "standard_error": 0.075, "cells": 119, "mean_from_the_stack_with_no_layer": -0.658}, "r2SCAN": {"vacuum_step_hafnia_less_silica_eV": -0.099, "slab_gap_eV": 1.314, "highest_filled_state_shares": {"O": 0.96, "Si": 0.0, "Hf": 0.04, "Cs": 0.0, "Ce": 0.0}, "lowest_empty_state_shares": {"O": 0.04, "Si": 0.0, "Hf": 0.0, "Cs": 0.0, "Ce": 0.96}, "threshold_shift_V": -0.662, "largest_force_left_eV_per_angstrom": 0.116, "dopants": {"Ce": {"effective_coordination_number": 4.9, "oxygen_bond_angstrom": 2.264, "share_of_its_oxygens_on_Si": 0.3, "share_of_its_oxygens_on_Hf": 0.7}, "Cs": {"effective_coordination_number": 6.73, "oxygen_bond_angstrom": 3.255, "share_of_its_oxygens_on_Si": 0.47, "share_of_its_oxygens_on_Hf": 0.53}}, "Si_O_Si_bridges": 46, "oxygens_on_one_Si": 4, "O_O_bonds": 0}, "structure_from_the_learned_potentials": {"cell_angstrom": [10.5, 10.5, 28.0], "elements": "O Si O O O Si Si Si Si O O Si O O Si O O Si O O O Si O O O O O Si Si Si O O O O O Si O Si O Si O O O Si Si O O O Si Si O O Si O Si O O O O O O Si O O Si O O O O O O Si Hf O O Hf O Hf O Hf O O Hf O Hf O O O O O Hf Hf Hf O O Hf O O O Hf O Hf O Hf O O O O Hf Hf Hf Hf O Hf O O O Hf O O O O O Hf O Hf O O O O Hf O O O O Hf O O O O O Hf O O O O Cs O O Ce Ce Cs O", "tags": "000101101000011110101101111000110100010111000001100111101000011001010111222211211122221111112221221122221111221112222112212122111112211121222211111111111", "positions_angstrom": [[9.705, 2.914, 5.17], [5.353, 4.503, 6.581], [2.316, 9.972, 5.695], [5.947, 3.605, 10.5], [0.91, 6.389, 7.511], [9.083, 7.206, 11.955], [5.092, 10.166, 11.568], [0.956, 6.766, 5.912], [1.365, 6.697, 12.943], [6.154, 0.969, 7.777], [7.594, 1.298, 5.609], [10.492, 2.656, 8.321], [0.578, 3.699, 7.225], [7.664, 8.803, 9.862], [4.661, 2.576, 10.766], [1.927, 7.467, 9.904], [1.7, 10.031, 10.298], [9.18, 1.547, 5.947], [5.483, 10.18, 9.968], [6.654, 5.392, 6.202], [0.894, 3.867, 11.715], [2.294, 8.672, 10.959], [1.204, 1.643, 8.699], [10.369, 1.485, 11.962], [1.53, 6.366, 14.49], [4.823, 1.324, 11.816], [8.665, 3.11, 12.062], [7.882, 5.614, 7.207], [3.874, 9.891, 6.232], [2.011, 6.292, 8.697], [10.32, 6.35, 12.554], [8.829, 6.599, 10.452], [5.508, 2.968, 6.064], [2.455, 5.808, 12.074], [10.183, 0.298, 5.598], [0.75, 9.684, 6.161], [4.953, 0.424, 5.529], [7.666, 7.223, 9.488], [9.308, 1.839, 7.546], [2.23, 4.527, 11.12], [9.725, 10.488, 9.638], [3.483, 3.54, 11.314], [0.666, 5.363, 5.089], [6.073, 1.426, 6.211], [3.725, 6.947, 6.394], [9.153, 5.271, 6.363], [5.13, 4.514, 8.202], [2.052, 4.912, 9.537], [10.125, 2.987, 11.301], [10.303, 4.247, 5.904], [4.221, 5.457, 5.937], [9.915, 3.214, 9.714], [0.761, 0.098, 9.12], [9.477, 8.811, 11.739], [6.292, 4.685, 9.324], [3.804, 10.355, 7.796], [8.009, 0.468, 11.54], [2.442, 7.147, 5.458], [4.506, 8.368, 6.157], [0.769, 9.697, 7.794], [0.193, 8.203, 5.695], [8.709, 9.785, 10.659], [6.359, 6.257, 9.843], [7.91, 7.113, 7.858], [4.909, 0.551, 8.746], [1.67, 8.22, 12.419], [7.689, 4.542, 8.429], [4.254, 1.91, 9.352], [3.37, 6.848, 7.99], [3.766, 9.158, 11.483], [7.844, 7.261, 12.961], [8.789, 1.513, 12.554], [0.878, 6.511, 22.473], [0.87, 2.509, 20.905], [0.878, 5.034, 21.089], [4.376, 1.257, 22.485], [5.988, 9.409, 19.211], [2.611, 8.09, 17.826], [2.628, 5.361, 22.905], [0.791, 0.396, 18.669], [4.294, 1.672, 17.222], [7.43, 1.395, 16.906], [6.126, 3.92, 21.379], [6.128, 0.109, 22.911], [0.874, 1.254, 22.485], [7.874, 10.288, 21.091], [8.956, 6.556, 17.623], [9.492, 1.358, 18.333], [4.202, 6.945, 17.185], [2.665, 9.419, 19.322], [2.61, 2.865, 17.61], [4.324, 0.315, 18.84], [7.876, 6.51, 22.476], [4.373, 7.758, 20.897], [0.876, 10.289, 21.083], [6.044, 2.812, 17.641], [2.625, 2.551, 22.859], [7.871, 2.51, 20.899], [6.317, 8.296, 15.432], [9.741, 8.471, 17.099], [6.129, 7.8, 22.853], [7.875, 1.259, 22.483], [4.377, 10.285, 21.096], [2.626, 3.919, 21.383], [9.681, 9.492, 19.185], [9.43, 7.639, 15.279], [2.537, 1.4, 19.035], [7.55, 4.097, 17.184], [6.126, 9.172, 21.381], [9.625, 9.175, 21.369], [5.883, 8.233, 17.43], [9.353, 1.668, 16.212], [7.777, 9.128, 17.456], [4.377, 6.505, 22.48], [2.62, 7.803, 22.85], [9.618, 2.555, 22.861], [7.872, 7.76, 20.89], [0.978, 5.446, 18.839], [9.783, 3.523, 15.358], [9.627, 5.365, 22.903], [4.375, 5.034, 21.09], [6.12, 1.374, 19.076], [9.626, 7.806, 22.84], [4.44, 5.535, 18.725], [4.373, 2.506, 20.9], [2.625, 9.171, 21.375], [1.25, 4.439, 17.14], [1.125, 9.481, 17.269], [9.698, 4.52, 19.311], [6.052, 4.129, 19.276], [7.891, 5.294, 18.687], [9.627, 0.111, 22.901], [6.126, 5.359, 22.903], [2.692, 6.574, 19.183], [4.216, 9.463, 17.3], [7.818, 0.201, 18.723], [2.622, 0.108, 22.904], [4.362, 4.143, 17.282], [7.876, 5.038, 21.088], [0.878, 7.76, 20.886], [6.123, 2.551, 22.854], [9.624, 3.922, 21.384], [2.591, 4.099, 19.257], [0.865, 7.01, 17.43], [1.037, 1.691, 16.934], [6.241, 6.589, 18.603], [5.053, 6.391, 13.523], [9.547, 10.208, 15.875], [6.003, 9.592, 12.743], [7.785, 9.114, 14.288], [10.256, 5.492, 15.656], [2.318, 10.495, 14.586], [8.505, 1.15, 14.073]]}, "structure_after_r2SCAN": {"cell_angstrom": [10.5, 10.5, 28.0], "elements": "O Si O O O Si Si Si Si O O Si O O Si O O Si O O O Si O O O O O Si Si Si O O O O O Si O Si O Si O O O Si Si O O O Si Si O O Si O Si O O O O O O Si O O Si O O O O O O Si Hf O O Hf O Hf O Hf O O Hf O Hf O O O O O Hf Hf Hf O O Hf O O O Hf O Hf O Hf O O O O Hf Hf Hf Hf O Hf O O O Hf O O O O O Hf O Hf O O O O Hf O O O O Hf O O O O O Hf O O O O Cs O O Ce Ce Cs O", "tags": "000101101000011110101101111000110100010111000001100111101000011001010111222211211122221111112221221122221111221112222112212122111112211121222211111111111", "positions_angstrom": [[9.705, 2.914, 5.17], [5.353, 4.503, 6.581], [2.316, 9.972, 5.695], [5.918, 3.601, 10.488], [0.91, 6.389, 7.511], [8.996, 7.232, 11.922], [5.016, 10.19, 11.515], [0.956, 6.766, 5.912], [1.327, 6.783, 12.913], [6.154, 0.969, 7.777], [7.594, 1.298, 5.609], [10.492, 2.656, 8.321], [0.578, 3.699, 7.225], [7.608, 8.832, 9.793], [4.617, 2.595, 10.735], [1.904, 7.489, 9.863], [1.704, 10.07, 10.28], [9.18, 1.547, 5.947], [5.45, 10.163, 9.943], [6.654, 5.392, 6.202], [0.87, 3.902, 11.732], [2.273, 8.689, 10.908], [1.204, 1.643, 8.699], [10.206, 1.584, 11.924], [1.43, 6.529, 14.468], [4.737, 1.335, 11.776], [8.553, 3.266, 11.877], [7.882, 5.614, 7.207], [3.874, 9.891, 6.232], [2.011, 6.292, 8.697], [10.276, 6.403, 12.511], [8.885, 6.685, 10.377], [5.508, 2.968, 6.064], [2.426, 5.86, 12.084], [10.183, 0.298, 5.598], [0.75, 9.684, 6.161], [4.953, 0.424, 5.529], [7.654, 7.244, 9.47], [9.308, 1.839, 7.546], [2.213, 4.57, 11.14], [9.721, 10.466, 9.627], [3.458, 3.567, 11.321], [0.666, 5.363, 5.089], [6.073, 1.426, 6.211], [3.725, 6.947, 6.394], [9.153, 5.271, 6.363], [5.13, 4.514, 8.202], [2.052, 4.926, 9.552], [10.07, 3.095, 11.265], [10.303, 4.247, 5.904], [4.221, 5.457, 5.937], [9.948, 3.302, 9.673], [0.746, 0.104, 9.11], [9.268, 8.895, 11.792], [6.294, 4.689, 9.325], [3.804, 10.355, 7.796], [7.876, 0.618, 11.287], [2.442, 7.147, 5.458], [4.506, 8.368, 6.157], [0.769, 9.697, 7.794], [0.193, 8.203, 5.695], [8.61, 9.835, 10.603], [6.373, 6.255, 9.838], [7.91, 7.113, 7.858], [4.909, 0.551, 8.746], [1.565, 8.285, 12.328], [7.689, 4.542, 8.429], [4.235, 1.916, 9.323], [3.37, 6.848, 7.99], [3.732, 9.156, 11.45], [7.692, 7.119, 12.805], [8.569, 1.659, 12.351], [0.563, 6.564, 21.948], [0.555, 2.562, 20.38], [0.563, 5.087, 20.564], [4.061, 1.31, 21.96], [5.713, 9.482, 18.7], [2.297, 8.139, 17.315], [2.313, 5.414, 22.38], [0.499, 0.479, 18.195], [3.973, 1.73, 16.704], [7.136, 1.485, 16.474], [5.811, 3.973, 20.854], [5.813, 0.162, 22.387], [0.56, 1.307, 21.96], [7.559, 10.341, 20.566], [8.544, 6.637, 17.053], [9.187, 1.435, 17.924], [3.896, 6.979, 16.716], [2.354, 9.484, 18.799], [2.297, 2.948, 17.114], [4.007, 0.367, 18.322], [7.562, 6.563, 21.951], [4.058, 7.811, 20.373], [0.561, 10.342, 20.559], [5.708, 2.87, 17.14], [2.31, 2.604, 22.335], [7.556, 2.563, 20.375], [6.046, 8.069, 15.04], [9.462, 8.571, 16.73], [5.814, 7.853, 22.328], [7.561, 1.312, 21.959], [4.062, 10.338, 20.572], [2.311, 3.972, 20.859], [9.352, 9.544, 18.665], [9.27, 7.788, 14.857], [2.241, 1.484, 18.528], [7.168, 4.21, 16.604], [5.811, 9.225, 20.856], [9.31, 9.228, 20.845], [5.576, 8.254, 16.974], [9.068, 1.784, 15.803], [7.444, 9.244, 16.857], [4.062, 6.558, 21.955], [2.305, 7.856, 22.326], [9.304, 2.608, 22.336], [7.557, 7.813, 20.366], [0.687, 5.518, 18.402], [9.51, 3.629, 14.918], [9.312, 5.418, 22.378], [4.061, 5.087, 20.565], [5.778, 1.444, 18.578], [9.312, 7.858, 22.316], [4.114, 5.59, 18.235], [4.058, 2.559, 20.375], [2.31, 9.224, 20.851], [0.939, 4.541, 16.671], [0.844, 9.563, 16.786], [9.372, 4.622, 18.764], [5.739, 4.174, 18.747], [7.55, 5.347, 18.16], [9.313, 0.164, 22.376], [5.812, 5.412, 22.379], [2.396, 6.651, 18.689], [3.927, 9.502, 16.801], [7.475, 0.29, 18.218], [2.307, 0.161, 22.379], [4.042, 4.216, 16.743], [7.561, 5.09, 20.563], [0.564, 7.812, 20.362], [5.808, 2.604, 22.33], [9.31, 3.975, 20.859], [2.309, 4.171, 18.747], [0.467, 7.103, 17.11], [0.704, 1.792, 16.471], [5.917, 6.639, 18.161], [5.226, 5.615, 13.81], [9.283, 10.32, 15.482], [6.015, 9.676, 12.62], [7.568, 9.109, 14.125], [9.932, 5.596, 15.268], [1.882, 10.773, 14.115], [8.158, 1.338, 13.83]]}, "run_times": ["melt and quench of 2 cells with the learned potential PET-MAD, 64 runs (153 atoms): 3,071 to 5,132 s each on 4 vCPUs (AMD EPYC, Intel Xeon).", "r²SCAN relaxation, 125 runs (153 atoms): 310 to 4,930 s each on 16 vCPUs (AMD EPYC, Intel Xeon).", "HSE06 single point, 4 runs (153 atoms): 398 to 984 s each on 16 vCPUs (AMD EPYC, Intel Xeon).", "r²SCAN relaxation, with no result as it passed its time limit: 21,604 s on 16 vCPUs (AMD EPYC)."]}